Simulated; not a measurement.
{"formula": "AgIn4Sn4", "space_group": "I-42m", "property": "electric field gradients and quadrupole couplings", "method": {"name": "r²SCAN", "program": "dft", "known_error": "In our tests on 74 crystals, 83 quadrupole couplings of various elements lay typically 10% from the measured ones, and within 25% four times in five, though small ones can be far off."}, "notes": ["The gradients are for atoms at rest. Vzz is the tensor's principal value of largest size. A coupling is the size of eQVzz/h, for the isotope's tabulated quadrupole moment Q (Stone, IAEA, INDC(NDS)-0833, 2021).", "Spin–orbit coupling is left out, which can move the gradients at and beside In and Sn. In our tests it moved some heavy elements' by next to nothing, and Bi's in Bi₂Se₃ by over half.", "The remaining notes are on the crystal's structure and ground state.", "r²SCAN puts grey tin, the reference for Sn, about 0.1 eV per atom too far below white tin, the metal (against the real difference in Mehl et al., arXiv:2010.07168). So a metal's formation energy can be about 0.1 eV too high for each Sn atom, as our fit to measured intermetallics also finds, with a wide scatter. That changes its energy above the hull only where elemental Sn is a competing phase."], "caution": "Some of these results are doubtful; see the notes after them.", "structure": {"cell": {"a": 6.301, "c": 12.381}, "sites": [["Ag", "2a", 0, 0, 0], ["In", "8i", 0.2346, 0.2346, 0.3712], ["Sn", "8i", 0.2625, 0.2625, 0.1301]], "relaxed_in": "r²SCAN", "starting_structure": "a calculated one from the Alexandria database"}, "values": {"sites": {"Ag": {"Vzz_1e21_V_per_m2": 0.58, "asymmetry": 0.0}, "In": {"Vzz_1e21_V_per_m2": -3.21, "asymmetry": 0.09, "Vzz_axis": "towards a neighbouring Ag", "isotope": "115In", "quadrupole_coupling_size_MHz": 59.8, "highest_NQR_line_MHz": 9.97}, "Sn": {"Vzz_1e21_V_per_m2": -2.31, "asymmetry": 0.08}}}, "ground_state": {"method": "r²SCAN", "program": "dft", "energy_above_hull_meV_per_atom": 104, "magnetic_order": "none"}, "notes_on_the_results": {"notes": ["Among the atoms of In, Vzz lies along 4 different directions.", "By Löwdin's projections, In's p orbital along the axis of Vzz holds 0.67 electrons, and the two across it 0.60 each on average. These counts move charge from anions to cations, so they compare only between sites with like neighbours, and to about 0.03 electron. In our tests an imbalance of under 0.2 electron followed the gradient poorly.", "At Ag and Sn, a coarser mesh of k-points may change the gradient by up to a quarter, or by 0.04 × 10²¹ V/m² where it is small.", "The remaining notes are on the crystal's structure and ground state.", "The crystal's relaxation moved far from the starting structure."]}, "run_times": {"this_property": ["r²SCAN single point with electric field gradients (9 atoms, 1,600 k-points): 56 s on 16 vCPUs (Intel Xeon).", "r²SCAN single point with electric field gradients (9 atoms, 800 k-points): 56 s on 4 vCPUs (Intel Xeon).", "r²SCAN single point (9 atoms, 392 k-points): 73 s on 4 vCPUs (Intel Xeon).", "Together these used 24 vCPU-minutes."]}}